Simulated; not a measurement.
{"material": "C2/c Nb₂O₅(100) on Fm-3m Ag(111)", "what": "A dielectric film's permittivity, and the inverse capacitance of its ideal interface, calculated in r²SCAN+rVV10", "check_against_measurements": "The interface capacitance from this method failed its check against measurements, so it is only an ideal, abrupt interface's and shouldn't be taken for a real device's. On six measured capacitors it did worse than guessing, being about 60 m²/F too low for two of amorphous Al₂O₃, for which sapphire stood in, and from 7 too low to 9 too high for the others. The permittivities were far better than guessing, but also missed the bars that were set beforehand: the static one through a few crystals with soft modes, and the electronic one narrowly.", "cell": {"method": "Both lattices are from r²SCAN+rVV10 in VASP, and the electrode is strained to fit the film. This is the pair's smallest fit, whose faces needn't be those that would grow. The learned potential PET-MAD, with D3's dispersion, relaxed 32 placings and chose the endings and how the two lie. r²SCAN+rVV10 in our DFT code then relaxed the stack to 0.01 eV/Å, within any symmetry that it nearly had, and with the electrode's last 3 Å held where that potential left it. The DFT runs have no spin. It wasn't searched for unstable modes, and nothing tests whether the two would react.", "film": {"bulk_lattice_lengths_A": [12.77, 4.868, 5.545], "atoms": 56, "thickness_between_outer_atoms_A": 23.7, "plane_at_the_interface_before_relaxing": "2 O"}, "electrode": {"bulk_lattice_lengths_A": [4.083, 4.083, 4.083], "atoms": 20, "thickness_between_outer_atoms_A": 9.7, "plane_at_the_interface_before_relaxing": "4 Ag", "strain_in_the_plane": "−2.6% and −4.0%"}, "shortest_distance_across": "2.38 Å, from the electrode's Ag to the film's O"}, "with_frozen_ions": {"method": "r²SCAN+rVV10, with electrons and then holes drawn in by a charged sheet over the film. The ions are frozen.", "program": "our DFT code", "no_value": "The gate changed the filling of the film's own levels by more than our limit, which is 2% of the added carriers, with both electrons and holes. That says nothing of a real stack's leakage, since this functional's gaps are too narrow and the levels may belong to the film's cut faces."}, "bulk_crystal": {"method": "The dielectric response of the film's bulk crystal in r²SCAN+rVV10, along the film's normal, at 0 K and in a fixed cell", "program": "our DFT code", "known_error": "Against measurements, the electronic value was 5% too high on average (41 crystals). The static one was a median of 5% off (43), but up to 60% too high where a mode is soft, and over three times too high in rutile.", "pressure_at_this_lattice_GPa": 0.1, "static_permittivity": 39.3, "electronic_permittivity": 5.78}, "structure": {"about": "As relaxed above. The first 56 atoms are the film's.", "cell_in_the_plane_A": [[4.868, 0.0], [0.0, 5.545]], "symbols": "O O Nb Nb O O O O O O Nb Nb O O O O Nb Nb O O O O O O Nb Nb O O O O Nb Nb O O O O O O Nb Nb O O O O Nb Nb O O O O O O Nb Nb O O Ag Ag Ag Ag Ag Ag Ag Ag Ag Ag Ag Ag Ag Ag Ag Ag Ag Ag Ag Ag", "positions_A": "2.63 3.47 41.73; 2.30 0.70 41.73; 3.54 1.84 40.94; 1.38 4.61 40.94; 4.78 0.43 40.92; 0.15 3.20 40.92; 1.97 4.73 39.14; 2.96 1.96 39.14; 0.31 1.09 37.81; 4.62 3.87 37.81; 1.28 5.18 37.42; 3.65 2.40 37.42; 2.12 3.30 36.60; 2.81 0.53 36.60; 0.38 5.01 35.51; 4.55 2.24 35.51; 1.21 3.13 34.70; 3.72 0.36 34.70; 2.19 1.67 34.31; 2.74 4.44 34.31; 4.41 0.83 32.97; 0.52 3.60 32.97; 2.74 2.77 31.63; 2.19 5.54 31.63; 3.72 1.30 31.26; 1.21 4.07 31.26; 4.55 4.97 30.43; 0.38 2.19 30.43; 2.82 1.14 29.34; 2.11 3.91 29.34; 3.64 4.80 28.54; 1.29 2.03 28.54; 4.62 3.34 28.14; 0.31 0.57 28.14; 1.98 2.50 26.80; 2.95 5.27 26.80; 0.31 4.43 25.45; 4.62 1.66 25.45; 1.28 2.95 25.09; 3.65 0.18 25.09; 2.11 1.08 24.25; 2.81 3.85 24.25; 0.38 2.80 23.16; 4.55 0.03 23.16; 1.22 0.91 22.38; 3.71 3.68 22.38; 2.18 5.00 21.94; 2.74 2.23 21.94; 4.40 4.16 20.62; 0.53 1.38 20.62; 2.62 0.25 18.90; 2.31 3.02 18.90; 3.79 4.30 18.87; 1.14 1.53 18.87; 4.71 2.69 18.05; 0.21 5.46 18.05; 3.98 4.05 6.00; 2.37 4.05 8.44; 3.21 5.43 10.86; 4.07 4.05 13.27; 2.47 4.04 15.64; 3.98 1.28 6.00; 2.37 1.28 8.44; 3.21 2.66 10.86; 4.07 1.27 13.26; 2.46 1.27 15.64; 1.55 5.44 6.00; 4.80 5.44 8.44; 0.78 1.28 10.84; 1.62 5.43 13.25; 4.90 5.43 15.68; 1.55 2.67 6.00; 4.80 2.66 8.44; 0.78 4.05 10.84; 1.62 2.66 13.26; 4.90 2.66 15.68"}, "run_times": ["structure search with the learned potential PET-MAD and D3 (76 atoms): 128 s on 16 vCPUs (Intel Xeon).", "r²SCAN+rVV10 relaxation of the stack in our DFT code (76 atoms): 343 s on 16 vCPUs (AMD EPYC).", "r²SCAN+rVV10 gating of the stack with frozen ions in our DFT code, 2 runs (76 atoms): 410 to 718 s each on 16 vCPUs (AMD EPYC, Intel Xeon).", "r²SCAN+rVV10 dielectric response of the bulk crystal in our DFT code (14 atoms): 146 s on 16 vCPUs (AMD EPYC)."]}